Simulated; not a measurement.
{"molecule": "YOCl", "what": "The cross section and rate for the ionisation of chlorooxoyttrium by electrons, with its polarisability, in the gas", "formula": "ClOY", "about": "Each species is calculated as one molecule in vacuum, in its lowest form found. Molecules are chosen to fill series, and some have never been made.", "series": ["The ions of MOCl, in the gas", "The ions of Y(O)X, in the gas"], "method": {"structure": "The lowest form found of the neutral, a singlet, from starts that the learned potential OrbMol-v2 proposed. It was relaxed in ωB97X-D3(BJ), in PySCF.", "cross_section": "The binary-encounter-Bethe (BEB) model of Kim and Rudd (Phys. Rev. A 50, 3954), a formula with no fitted constant, on the binding and kinetic energies of Hartree–Fock orbitals from PySCF 2.15.1. Those are in def2-TZVP. The level with the largest share (85%) of the orbital that ωB97X-D3(BJ)'s ion lacks is moved to ωB97M-V's vertical ionisation energy, as is any that lies above that, and the others keep Hartree–Fock's energies, which are often too deep. The rates depend strongly on those levels, so they're rougher than the peak. It's the total over all the ions that a collision gives, but leaves out excitation followed by autoionisation. Orbitals of like energies are listed together. Atoms beyond Ne have that basis uncontracted, and SBKJC core potentials, after Huo and Kim (Chem. Phys. Lett. 319, 576). Ionisation from those cores is left out.", "on_G₀W₀'s_levels": "The same sum, on ωB97X-D3(BJ)'s orbitals in that basis, with their binding energies from PySCF's G₀W₀ (density-fitted, by analytic continuation), and with no level moved. Each estimates a band of the photoelectron spectrum, without spin–orbit coupling, though beyond about 20 eV a real band often breaks up into satellites. Levels that DFT puts deeper than 40 eV only keep DFT's energies, and are marked so. A level's make-up is Löwdin's, in the free atoms' orbitals.", "dipole_and_polarisability": "ωB97M-V without its VV10 term, in PySCF, with all electrons in x2c-TZVPPall and diffuse functions. The polarisability is the electronic part alone, from the dipole in small static fields."}, "checks_against_measurements": ["On 1 measured peak cross section of a transition metal's compound, BEB on Hartree–Fock's levels is off by 0.30 Å² (2.0%), but that is too few to judge. BEB on G₀W₀'s levels is off by 9.7%.", "The rates, and the cross sections away from the peak, aren't checked.", "On 23 measured first photoelectron bands of transition metals' compounds (mostly closed shells), G₀W₀ is off by a mean of 0.25 eV (2.6%) and at most 0.7 eV, which passes the limit of 5% that was set beforehand. Their deeper levels aren't checked.", "On 16 measured polarisabilities (of hydrides, halides, three metallocenes and OsO4), ωB97M-V is off by a mean of 0.31 Å³ (3.6%), which passes the limit of 6% that was set beforehand, as do its trends. It had no case like this one, so this counts as unchecked."], "vertical_ionisation_energy_eV": {"ωB97M-V": 9.31, "PBE0-D3(BJ)": 9.19, "r²SCAN-D4": 9.07, "B2GP-PLYP-D3(BJ)": 9.52, "CCSD(T)": 9.45}, "Hartree–Fock_orbitals_[binding_eV,kinetic_eV,electrons]": [[10.5, 51.3, 2, "moved to the ionisation energy"], [10.8, 51.2, 4], [11.6, 22.6, 2], [11.7, 27.1, 2], [12.4, 26.9, 2], [27.4, 21.4, 2], [28.5, 69.0, 2], [35.6, 35.8, 4], [37.6, 41.6, 2], [60.6, 24.1, 2], [556.5, 794.6, 2]], "BEB_cross_section_Å²": {"10 eV": 0.0781, "12 eV": 0.6, "15 eV": 2.3, "20 eV": 4.61, "30 eV": 7.25, "50 eV": 9.36, "70 eV": 9.8, "100 eV": 9.51, "200 eV": 7.55, "500 eV": 4.44, "1000 eV": 2.69}, "its_peak": {"eV": 72, "Å²": 9.81}, "BEB_rate_coefficient_for_Maxwellian_electrons_m³_per_s": {"kT = 2 eV": {"value": 3.6e-16, "with_the_methods'_highest_and_lowest_ionisation_energies": [3.4e-16, 3.8e-16]}, "kT = 3 eV": {"value": 2.8e-15, "with_the_methods'_highest_and_lowest_ionisation_energies": [2.7e-15, 2.9e-15]}, "kT = 5 eV": {"value": 1.7e-14, "with_the_methods'_highest_and_lowest_ionisation_energies": [1.6e-14, 1.7e-14]}, "kT = 10 eV": {"value": 7.7e-14, "with_the_methods'_highest_and_lowest_ionisation_energies": [7.6e-14, 7.8e-14]}}, "on_G₀W₀'s_levels": {"G₀W₀_levels_[binding_eV,kinetic_eV,electrons,make-up]": [[9.4, 56.9, 2, "69% O 2p"], [9.9, 51.3, 4, "76% O 2p"], [10.9, 24.1, 4, "84% Cl 3p"], [11.5, 26.8, 2, "79% Cl 3p"], [23.1, 28.6, 2, "73% Cl 3s"], [24.2, 66.3, 2, "59% O 2s"], [32.8, 36.8, 6, "92% Y 4p"], [53.6, 24.3, 2, "98% Y 4s", "DFT's"], [520.4, 793.9, 2, "100% O 1s", "DFT's"]], "BEB_cross_section_Å²": {"10 eV": 0.0828, "12 eV": 1.02, "15 eV": 2.96, "20 eV": 5.43, "30 eV": 8.3, "50 eV": 10.6, "70 eV": 11.0, "100 eV": 10.6, "200 eV": 8.32, "500 eV": 4.86, "1000 eV": 2.94}, "its_peak": {"eV": 70, "Å²": 11.0}, "BEB_rate_coefficient_for_Maxwellian_electrons_m³_per_s": {"kT = 2 eV": 4.9e-16, "kT = 3 eV": 3.6e-15, "kT = 5 eV": 2e-14, "kT = 10 eV": 9e-14}, "agreement": "Its first level, at 9.40 eV, is 1% above ωB97M-V's vertical ionisation energy. Its peak is 12% above that on Hartree–Fock's levels, and its rate at kT = 3 eV is 30% above theirs."}, "in_ωB97M-V": {"dipole_moment_D": 7.41, "mean_polarisability_Å³": 7.6}, "atoms_in_ωB97X-D3(BJ)_Å": "Y 0.000 0.000 0.000; O -0.305 -1.765 0.150; Cl 1.972 1.076 1.098", "run_times": ["ωB97X-D3(BJ) relaxations of a neutral species, with its vibrations, and its single points in four functionals and with spin–orbit coupling, and its ions at that structure, its Hartree–Fock orbitals and its dipole in small fields, in PySCF (3 atoms): 257 s on 4 vCPUs (AMD EPYC).", "ωB97X-D3(BJ) single points of a neutral and its cation, with the neutral's Hartree–Fock orbitals and G0W0 levels, in PySCF (3 atoms): 30 s on 4 vCPUs (Intel Xeon)."]}